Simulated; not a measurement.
{"formula": "CdI", "space_group": "P-3m1", "property": "one free layer's structure and bands, and the energy to peel it off the crystal", "method": {"name": "r²SCAN+rVV10, with HSE06 for the gap that is marked so", "program": "dft", "known_error": "In our tests its exfoliation energies lay within the wide scatter of measurements for three crystals and 35% under the one measurement for a fourth, the gaps of 11 monolayers were on average a fifth narrower than tunnelling spectra give on a substrate (which itself narrows them), and the ionisation energies of three dichalcogenides were within 0.15 eV of the usual values on a substrate, so that with the narrow gaps their affinities came out 0.4 to 0.6 eV too large, while wide-gap BN's ionisation energy was 1.5 eV too small. Those tests were all without HSE06."}, "notes": ["The layer's other figures leave out spin–orbit coupling.", "The shortest contact between the crystal's layers is I–I.", "The layer was relaxed with about 14 Å of vacuum between its images, keeping its symmetry, and wasn't tested for distortions or unstable vibrations. Its cell is converged to about 0.3% by its stress, with any steps made between relaxations in fixed cells.", "The space group and the ground state are the bulk crystal's, as are the sizes of the errors in the later notes, though their warnings about the method hold for the layer too.", "The remaining notes are on the crystal's structure and ground state.", "The gap of a halide in r²SCAN+rVV10 is typically 25 to 35% too narrow, by our tests.", "With spin–orbit coupling a gap in r²SCAN+rVV10 is usually too narrow, so it needn't be nearer the real one than the gap without."], "caution": "Some of these results are doubtful; see the notes after them.", "values": {"exfoliation_energy_meV_per_Å2": 12.2, "exfoliation_energy_meV_per_atom": 48, "exfoliation_energy_from_a_better_stacking_meV_per_Å2": 12.5, "layer_band_gap_eV": 2.78, "layer_gap_is_direct": false, "layer_least_direct_gap_eV": 3.03, "layer_valence_top_at": "a point 0.5 of the way from Γ to K", "layer_conduction_bottom_at": "Γ", "layer_band_gap_hse06_eV": 3.12, "layer_band_gap_with_spin_orbit_eV": 2.76, "layer_ionisation_energy_eV": 6.07, "layer_electron_affinity_eV": 3.3, "layer_magnetic_order": "none", "layer_thickness_between_outermost_nuclei_Å": 5.96, "layer_strain_when_freed_percent": 0.0, "layer_spacing_in_the_crystal_Å": 9.43, "shortest_contact_between_layers_Å": 4.25}, "structure": {"free_layer": {"layer_group_in_its_standard_setting": "p-3m1", "cell": {"a": 4.26, "b": 4.26, "gamma": 120.0}, "columns": ["element", "x", "y", "height_Å"], "atoms": [["Cd", 0.0, 0.0, -1.328], ["Cd", 0.0, 0.0, 1.328], ["I", 0.6667, 0.3333, -2.982], ["I", 0.3333, 0.6667, 2.982]], "relaxed_in": "r²SCAN+rVV10"}, "bulk_crystal": {"cell": {"a": 4.26, "c": 9.432}, "sites": [["Cd", "2c", 0, 0, 0.1408], ["I", "2d", "1/3", "2/3", 0.3162]], "relaxed_in": "r²SCAN+rVV10", "starting_structure": "a calculated one from the Alexandria database"}}, "ground_state": {"method": "r²SCAN+rVV10", "program": "dft", "energy_above_hull_meV_per_atom": 57, "magnetic_order": "none"}, "notes_on_the_results": {"notes": ["By an estimate from runs of rigid layers, the crystal would gain 0.3 meV/Å² by sliding its layers to another stacking.", "Where the edges lie is less sure than the gap, since other valleys may come close.", "In HSE06, by the DFT code, at the same positions and without spin–orbit coupling, the layer's gap is 3.12 eV, indirect by 0.28 eV. The crystal's gap in HSE06 is 2.55 eV.", "In the DFT code's r²SCAN+rVV10, the layer's gap is 2.76 eV with spin–orbit coupling and 2.77 eV without.", "The remaining notes are on the crystal's structure and ground state.", "The crystal's relaxation began in space group C2/m with 4 atoms in the primitive cell, and ended within 0.03 Å of the higher symmetry of space group P-3m1."]}, "run_times": {"this_property": ["r²SCAN+rVV10 single point, 7 runs (4 atoms): from 7 s (25 k-points, cell with vacuum) to 13 s (108 k-points) on 4 vCPUs (Intel Xeon), summing to 72 s.", "r²SCAN+rVV10 relaxation in a fixed cell (4 atoms, 36 k-points, cell with vacuum, 2 steps): 10 s on 4 vCPUs (Intel Xeon).", "r²SCAN+rVV10 single point with band energies, 6 runs (4 atoms, 36 k-points, cell with vacuum): from 11 s (bands at 26 k-points) to 20 s (bands at 33 k-points) on 4 vCPUs (Intel Xeon), summing to 88 s.", "HSE06 single point with band energies, 2 runs (4 atoms): 27 s (81 k-points, bands at 7 k-points) and 48 s (36 k-points, bands at 3 k-points, cell with vacuum) on 16 vCPUs (Intel Xeon).", "r²SCAN+rVV10+SOC single point with band energies (4 atoms, 25 k-points, bands at 10 k-points, cell with vacuum): 18 s on 4 vCPUs (Intel Xeon).", "Together these used 33 vCPU-minutes."]}}